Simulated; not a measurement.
{"formula": "Ba2CuSb3", "space_group": "Fmmm", "property": "orbital make-up of the electronic states", "method": {"name": "r²SCAN+rVV10, with Löwdin's projections of the states", "program": "our DFT code", "known_error": "In our tests on 61 crystals, our DFT code and VASP agreed within 0.05 eV on a centre and 1 point on a share nine times in ten, but another choice of orbitals often changes a share by 10 to 60% of itself, and typically moves a centre by 0.1 eV, or by 0.3 for an early metal's d and 0.7 for a metal's p."}, "notes": ["Our DFT code projects the states on free atoms' orbitals, made orthogonal by Löwdin's method, and our own script averages over energy, so counts and shares are approximate.", "A shell's centre is the mean energy of the middle 80% of its filled states, over all its element's atoms, and its marks are the means around their 10% and 90% points. Its count includes its share of the bonds, so a formally empty shell has one too.", "Energies are from the Fermi level, and states are counted down to −12 eV, or −17 for Ba 5p, Sb 5s and Sb 5p. A shell may have gaps between its marks, so its centre is a mean and needn't be a level. Weight in a distant band can pull a mark far out, and the centre too.", "Densities of states are of both spins, and are converged to about 5%, except beside narrow peaks and in dips. Those at the Fermi level are averaged over about 0.1 eV, so beside a steep edge they take in its tail.", "The rest of the states lies in shells that aren't named, such as most elements' outer s, or in no orbital, as between the atoms. Most metals' empty p shells aren't projected on, so their neighbours' counts and shares take in part of that weight.", "The empty d shell of Ba is projected on for the shares, and not for the counts.", "The d shell of Ba is wide enough to take in part of the neighbours' states, so its weight at the Fermi level can be too high.", "These states are calculated without spin–orbit coupling, which would split Ba 5p and Sb 5p."], "structure": {"cell": {"a": 9.7, "b": 10.147, "c": 15.935}, "sites": [["Ba", "8f", 0.25, 0.25, 0.25], ["Ba", "8g", 0.2322, 0, 0], ["Cu", "8i", 0, 0, 0.3267], ["Sb", "8i", 0, 0, 0.1698], ["Sb", "16m", 0, 0.2098, 0.41]], "relaxed_in": "r²SCAN+rVV10", "starting_structure": "a calculated one from the Alexandria database"}, "values": {"filled_shells": {"Ba 5p": {"electrons_per_atom": 6.0, "centre_eV": -13.83, "lower_mark_eV": -14.0, "upper_mark_eV": -13.5}, "Cu 3d": {"electrons_per_atom": 9.8, "centre_eV": -3.09, "lower_mark_eV": -3.8, "upper_mark_eV": -2.2}, "Sb 5s": {"electrons_per_atom": 1.8, "centre_eV": -9.27, "lower_mark_eV": -10.6, "upper_mark_eV": -5.3}, "Sb 5p": {"electrons_per_atom": 4.1, "centre_eV": -2.45, "lower_mark_eV": -5.4, "upper_mark_eV": -0.6}}, "states_at_the_fermi_level_per_eV_per_atom": 0.3, "mean_states_per_eV_per_atom_in_ranges_from_the_fermi_level": {"−1.5 to 0 eV": 0.54, "−0.3 to 0 eV": 0.31, "0 to 0.3 eV": 0.3, "0 to 1.5 eV": 0.39}, "shares_at_the_fermi_level_percent": {"Sb 5p": 64, "Ba 5d": 17, "Sb 5s": 8, "Cu 3d": 3, "the rest": 8}, "states_at_the_fermi_level_per_eV_per_atom_of_its_element": {"Ba 5d": 0.15, "Cu 3d": 0.052, "Sb 5s": 0.048, "Sb 5p": 0.39}}, "ground_state": {"method": "r²SCAN+rVV10", "program": "our DFT code", "energy_above_hull_meV_per_atom": 60, "magnetic_order": "none"}, "notes_on_the_results": {"notes": ["Within 1.5 eV of the Fermi level the density of states, per eV and atom and averaged over about 0.1 eV, is highest (0.83) at the lower end of that range. Within 1.5 eV of the Fermi level it is lowest (0.16) at +0.50 eV."]}, "run_times": {"this_property": ["Our DFT code, r²SCAN+rVV10 single point with density of states, 2 runs (12 atoms, 6×6×6 k-mesh, 10×10×10 k-mesh for the density of states): 47 to 52 s each on 16 vCPUs (AMD EPYC).", "Of these, the runs added for the analysis of the shells (methods run: r²SCAN+rVV10) used 13 vCPU-minutes.", "Of these, the runs added for the analysis of the Fermi level (methods run: r²SCAN+rVV10) used 14 vCPU-minutes.", "A calculation may also rest on runs that weren't added for it."]}}